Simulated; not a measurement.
{"material": "amorphous Ge₃₃Te₃₉Se₂₈", "family": "infrared chalcogenide glasses", "design": {"base": "Ge", "second": "Te", "second_percent": 39, "third": "Se", "third_percent": 28, "fourth": null, "fourth_percent": 0}, "nominal_atomic_percent": {"Ge": 33.0, "Se": 28.0, "Te": 39.0}, "method": "A learned potential (a NEP) cooled 6 melts of about 100 atoms (starting temperature 1200 K) at 0.7 K/ps, under 0.3 GPa, and another, PET-MAD, annealed them. r²SCAN+rVV10 then relaxed each glass's atoms and volume at 0 K. The melts were cooled under a load, which was chosen to bring six trial glasses near their measured densities. So fast a quench leaves more disorder than a real glass has, and the composition may really crystallise or unmix. VASP then calculated the cells in r²SCAN+rVV10 at one k-point, without spin. A cell counts as relaxed if no force is over 0.15 eV/Å. A learned potential proposes how the ions follow a strain or a field, and directions in which it slides are pinned. That can leave one cell's modulus a fifth too high. The moduli are Voigt's averages, an upper bound. Neighbours are counted within 0.4 Å of the sum of their covalent radii but not across four-membered rings, and their means are over the atoms. The mean bond length averages each kind of bond's median. The formation energy is from the elements' crystals and molecules, whose runs had their own cutoff and k-meshes, with no correction. The electrons' responses are plain r²SCAN's. The spectrum is of independent electrons on a finer mesh, with the empty bands raised by HSE06's shift. Tauc's line is fitted where α is 100,000 to 400,000 per cm. The index is at 1550 nm, from that spectrum alone. The index leaves out the defects' absorption, below the Tauc gap or under 0.25 eV in r²SCAN. A nearly gapless cell's index can be a fifth from the others'.", "check_against_measurements": {"summary": "Against measurements on chalcogenide films and glasses, this method's mean error, and its root-mean-square error in a change, were: density 3% low and 4% (32 cases, and 1 with no value); Young's modulus 14% low and 20% (32 cases); index 7% high and 11% (18 cases); dielectric constant κ 4% high and 24% (8 cases, and 2 with no value); Tauc gap 22% low and 29% (27 cases). Over amorphous materials of all sorts, they were 1% high and 2% for 50 bond lengths, and 1% high and 13% for 53 coordination numbers. Between like materials the Tauc gap did no better than predicting no change. There were too few cases to judge dielectric constant κ. No formation energy or thermal conductivity was compared.", "properties": {"density": {"bar": "met", "least_change_taken_as_resolved": "10%"}, "Young's modulus": {"bar": "missed, with an error in a change of 20%, against a bar of 13% and 44% for predicting no change", "least_change_taken_as_resolved": "22%"}, "refractive index": {"bar": "missed, with an error in a change of 11%, against a bar of 3.5% and 22% for predicting no change", "least_change_taken_as_resolved": "13%"}, "mean bond length": {"bar": "missed, with an error in a change of 2.7% among films, against a bar of 2% and 22% for predicting no change", "least_change_taken_as_resolved": "4%"}, "mean coordination number": {"bar": "missed, with an error in a change of 13% (15% among films), against a bar of 10% and 69% for predicting no change", "least_change_taken_as_resolved": "17%"}}, "failed": {"Tauc gap, between like materials": "an error in a change of 29%, against a bar of 9% and 24% for predicting no change"}}, "remarks": ["Tauc's line is fitted to the cells' mean r²SCAN spectrum of independent electrons, raised by that much, where α is 100,000 to 400,000 cm⁻¹."], "density_g_per_cm3": {"mean": 4.989, "standard_error": 0.023, "cells": 6}, "youngs_modulus_gpa": {"mean": 22.13, "standard_error": 0.704, "cells": 6}, "refractive_index": {"mean": 3.508, "standard_error": 0.044, "cells": 4}, "static_dielectric_constant": {"mean": 17.574, "standard_error": 0.613, "cells": 4}, "tauc_gap_ev": {"mean": 0.816, "standard_error": 0.037, "cells": 4}, "mean_coordination": {"mean": 2.68, "standard_error": 0.012, "cells": 6}, "mean_bond_length_angstrom": {"mean": 2.544, "standard_error": 0.002, "cells": 6}, "formation_energy_ev_per_atom": {"mean": -0.049, "standard_error": 0.002, "cells": 6}, "reuss_lower_bound_on_youngs_modulus_gpa": 20.536, "neighbours": {"Ge": {"Ge": {"number": 0.253, "median_distance_angstrom": 2.534}, "Se": {"number": 1.717, "median_distance_angstrom": 2.4}, "Te": {"number": 1.778, "median_distance_angstrom": 2.627}}, "Se": {"Ge": {"number": 2.024, "median_distance_angstrom": 2.4}, "Te": {"number": 0.089, "median_distance_angstrom": 2.569}}, "Te": {"Ge": {"number": 1.504, "median_distance_angstrom": 2.627}, "Se": {"number": 0.064, "median_distance_angstrom": 2.569}, "Te": {"number": 0.615, "median_distance_angstrom": 2.813}}}, "spectrum": {"note": "Near and below the gap it includes the defect states that so fast a quench leaves.", "photon_energy_ev": [0.3, 0.8, 1.3, 1.8, 2.3, 2.8, 3.3, 3.8], "epsilon_2": [0.0, 0.147, 2.912, 7.259, 9.784, 9.94, 9.447, 9.621]}, "notes_on_the_results": {"remarks": ["HSE06's highest filled and lowest empty levels at Γ, which may be a defect's, lie 0.73, 1.04, 0.97, 0.89 eV apart in the cells. It puts the six levels on each side of the gap 0.38 eV further apart, on average, than r²SCAN does.", "The cells' own indices are 3.550, 3.416, 3.454, 3.610, and those cells' mean density is 4.975 g/cm³."]}, "run_times": ["melt and quench on a learned NEP in LAMMPS, and an anneal on PET-MAD-S 1.6, 6 runs (100 atoms): 1,094 to 1,118 s each on 4 vCPUs (AMD EPYC).", "r²SCAN+rVV10 relaxation in VASP, 6 runs (100 atoms): 596 to 2,468 s each on 16 vCPUs (AMD EPYC, Intel Xeon).", "r²SCAN response to a field in VASP, 4 runs (100 atoms): 1,663 to 2,932 s each on 16 vCPUs (AMD EPYC, Intel Xeon).", "r²SCAN+rVV10 force constants in VASP, 4 runs (100 atoms): 539 to 876 s each on 16 vCPUs (AMD EPYC, Intel Xeon).", "r²SCAN+rVV10 elastic constants in VASP, 6 runs (100 atoms): 649 to 1,401 s each on 16 vCPUs (AMD EPYC, Intel Xeon).", "HSE06 levels in VASP, 4 runs (100 atoms): 177 to 285 s each on 16 vCPUs (AMD EPYC, Intel Xeon).", "r²SCAN optical spectrum in VASP, 4 runs (100 atoms): 636 to 922 s each on 16 vCPUs (AMD EPYC)."]}